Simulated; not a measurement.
{"formula": "SiP2O7", "space_group": "P6_3/m", "property": "quasiparticle band gap", "method": {"name": "G₀W₀ from r²SCAN, without phonons or spin–orbit coupling", "program": "dft", "known_error": "In our tests on 11 crystals to which it gave over 7 eV, G₀W₀ from r²SCAN missed the measured band gap by 0.45 eV on average and by up to 0.9, and was too wide in all five oxides and too narrow in three of four fluorides."}, "notes": ["Excitons absorb light below this gap: by some tens of meV in a covalent semiconductor, by up to several tenths of an eV in an oxide, and by 1 to 4 eV where molecular ions or separate groups, such as NO₂⁻ or VO₄³⁻, hold them.", "The DFT code gives the quasiparticle levels, and our own scripts extrapolate them in plane waves and k-points and interpolate them onto a denser mesh of k-points.", "Coordinates of k are in the reciprocal axes of the conventional cell.", "The remaining notes are on the crystal's structure and ground state.", "A real form can lie above another if it is made at high pressure or temperature. DFT can also misrank two forms, as r²SCAN puts rutile above anatase, and hcp Co above bcc."], "caution": "Some of these results are doubtful; see the notes after them.", "structure": {"cell": {"a": 4.718, "c": 12.032}, "sites": [["Si", "2b", 0, 0, 0], ["P", "4f", "1/3", "2/3", 0.12], ["O", "2c", "1/3", "2/3", 0.25], ["O", "12i", 0.0637, 0.3298, 0.086]], "relaxed_in": "r²SCAN", "starting_structure": "a measured one from the Crystallography Open Database"}, "values": {"band_gap_eV": 10.07, "gap_type": "direct, or nearly so", "valence_top_at": "Γ", "conduction_bottom_at": "Γ", "least_direct_gap_eV": 10.07, "numerical_error_eV": 0.09, "quasiparticle_weight_at_valence_top": 0.82, "quasiparticle_weight_at_conduction_bottom": 0.87, "gap_between_the_same_states_in_r²SCAN_eV": 6.99, "gap_between_the_same_states_with_bare_exchange_eV": 17.3}, "ground_state": {"method": "r²SCAN", "program": "dft", "energy_above_hull_meV_per_atom": 6, "band_gap_eV": 6.99, "magnetic_order": "none"}, "notes_on_the_results": {"notes": ["Those differ slightly, which adds to the error of any difference between the runs, and can by itself fail a check.", "Other k-points, in another valley or along a flat band, lie so near an edge in energy that whether the gap is direct is too close to tell. Taken at face value, the valence band is 0.05 eV lower at a point near k = (0.2, 0, 0) than at Γ.", "On 32 k-points, with the screening and the empty bands cut off at 100 eV, G₀W₀'s gap is an unconverged 9.51 eV. Extrapolating the mesh, from 18 and 32 points, changes that by −0.01 eV. Extrapolating the basis, by runs with harder PAW files and cutoffs of up to 260 eV on a coarser mesh, and by a remainder that is fitted to higher cutoffs in small cells, changes it by +0.57 eV. The numerical error is about ±0.09 eV, mostly from the basis.", "Leaving out phonons usually makes so wide a gap wider than the real one, but G₀W₀ itself can fall short here, and the two errors then partly cancel: against measured gaps with the phonons' narrowing removed, G₀W₀ from r²SCAN was 0.3 eV too narrow in MgO and 0.9 in LiF.", "The remaining notes are on the crystal's structure and ground state.", "The crystal's relaxation began in space group P6_3 with 20 atoms in the primitive cell, and ended within 0.03 Å of the higher symmetry of space group P6_3/m.", "The crystal lies 6 meV per atom above another structure of this formula, a measured one (COD 8103663) in space group P2_1/c."]}, "run_times": {"this_property": ["G₀W₀@r²SCAN quasiparticle energies with their ground state, 2 runs (20 atoms, 583 bands, 100 eV screening cutoff): 13 s (4 k-points) and 27 s (18 k-points) on 4 vCPUs (AMD EPYC).", "G₀W₀@r²SCAN quasiparticle energies with their ground state (20 atoms, 32 k-points, 583 bands, 100 eV screening cutoff): 15 s on 16 vCPUs (AMD EPYC).", "G₀W₀@r²SCAN quasiparticle energies with their ground state, 2 runs (20 atoms, 4 k-points): 58 s (623 bands, 105 eV screening cutoff) and 2.8 min (1,172 bands, 165 eV screening cutoff) on 4 vCPUs (AMD EPYC).", "G₀W₀@r²SCAN quasiparticle energies with their ground state (20 atoms, 4 k-points, 2,264 bands, 260 eV screening cutoff): 4.2 min on 16 vCPUs (AMD EPYC).", "r²SCAN single point with band energies (20 atoms, 50 k-points, bands at 8 k-points): 8 s on 4 vCPUs (AMD EPYC).", "Together these used 89 vCPU-minutes."]}}